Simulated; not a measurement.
{"formula": "Cu2CdSiSe3S", "space_group": "Cm", "property": "point defect", "of": {"defect": "Cu vacancy"}, "method": {"name": "HSE06 supercell at one k-point, with the atoms held where r²SCAN left them after a search in PBEsol, and corrected for its size", "program": "VASP 6.6.1, with our DFT code for the band gap and the permittivities, and pydefect 0.10.1 for the correction"}, "notes": ["Charges from +1 to −1 were calculated, in a supercell of 48 atoms whose images lie 10.4 Å apart. There, at one mean-value k-point, away from Γ, VASP relaxed six defect structures with PBEsol, and then, with r²SCAN, the best at each charge that the defect held. A relaxation stops, often at its first step in the second functional, once it is predicted to gain under 4 meV more in the first or 8 meV in the second, and that gain is counted. One that runs out of steps may have up to 50 meV left. The size correction (after Kumagai and Oba) uses a static permittivity of 10.1 to 11.2 by axis.", "A shallow level's depth isn't the hybrid's own, since the model takes its mass and permittivity from the study in r²SCAN.", "The remaining notes are on the crystal's structure and ground state.", "r²SCAN puts Cu's and Ag's filled d levels too high, so such a compound's gap is typically 0.6 to 1.1 eV too narrow, and can close."], "caution": "Some of these results are doubtful; see the notes after them.", "values": {"host_band_gap_eV": 1.67, "stable_charges": [0, -1], "transition_levels": [{"charges": "0/-1", "above_valence_band_eV": 0.08, "below_conduction_band_eV": 1.6, "kind": "shallow acceptor"}]}, "structure": {"cell": {"a": 7.996, "b": 8.022, "c": 6.658, "beta": 126.3}, "sites": [["Cu", "4b", 0, 0.2357, 0], ["Cd", "2a", 0.4883, 0, 0.4791], ["Si", "2a", 0.9994, 0, 0.4806], ["Se", "2a", 0.6423, 0, 0.2172], ["Se", "4b", 0.1274, 0.2235, 0.7484], ["S", "2a", 0.0897, 0, 0.2321]], "relaxed_in": "r²SCAN", "starting_structure": "a calculated one from the Open Quantum Materials Database"}, "ground_state": {"method": "r²SCAN", "program": "our DFT code", "energy_above_hull_meV_per_atom": 7, "magnetic_order": "none"}, "notes_on_the_results": {"notes": ["VASP then ran HSE06 on two of the defect's structures and on the perfect cell, with the atoms held. Those are the states that were stable in r²SCAN or might become so, and the hybrid hasn't tested any other charge. The valence-band top is the perfect cell's highest level, moved by r²SCAN's step from its k-point to the true top, and the gap of 1.7 eV is HSE06's by our DFT code.", "As the Fermi level rises through the gap, the defect's charge goes from 0 to −1. (0/−1) is shallow: no deeper state of its hole was found, and a hydrogen-like model with a calculated band mass of 0.66 free-electron masses binds it by roughly 0.078 eV. No positive state was found to be stable in the gap.", "Counting from the valence-band top, the study from r²SCAN's energies, in the same gap, has (0/−1) shallow, about 0.078 eV from the valence-band top by a hydrogen-like model.", "At a charge of −1, its nearest S (at first 2.27 Å away) moves by under 0.05 Å on average, and its 3 nearest Se (at first 2.43 Å away) move about 0.1 Å inwards.", "In HSE06 some of the charge is in a band at a charge of 0, so that state is left out.", "These further numbers aren't settled. A state at a charge of 0 isn't counted, since some of the charge is in a band. If it is counted, then by HSE06's own states, at 0 and −1, (0/−1) lies 0.09 eV above the valence-band top. The energy of so spread a hole depends on the cell. At its one k-point, the perfect crystal's highest filled level lies 0.18 eV below the valence-band top, and the hole gains up to 0.13 eV by exchange with itself."], "on_the_method": {"known_error": "This sort of defect wasn't checked systematically, but donors' levels deeper than 0.1 eV were 0.3 eV from measured ones on average, and anion vacancies' 0.5 eV."}}, "run_times": {"this_property": ["Our DFT code, r²SCAN single point (8 atoms, 60 k-points): 9 s on 4 vCPUs (AMD EPYC).", "Our DFT code, HSE06 single point with band energies (8 atoms, 100 k-points, bands at 2 k-points): 2.0 min on 16 vCPUs (Intel Xeon).", "Our DFT code, r²SCAN single point with band energies (8 atoms, 5×5×5 k-mesh, bands at 4 k-points): 28 s on 4 vCPUs (Intel Xeon).", "Our DFT code, r²SCAN DFPT Γ-point phonons, permittivity and Born charges with their ground state (8 atoms, 128 k-points, 432-point k-mesh for the density and further k-points of its own for the field's response): 2.2 min on 16 vCPUs (AMD EPYC).", "pydefect, finite-size charge corrections, 6 runs: 1 to 5 s each on 4 vCPUs, summing to 17 s.", "Its runs, timed or not, include those on the perfect crystal, and the semilocal search for the defect's structures."]}}